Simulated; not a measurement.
{"formula": "In2SbP", "space_group": "I-42d", "property": "shifts of the vibrations at Γ with pressure", "method": {"name": "harmonic modes at Γ, from force constants by displacements in r²SCAN+rVV10, in cells with 2% less and more volume, with the shape and atoms relaxed", "program": "The DFT code, with our own scripts for the modes and their slopes", "known_error": "In our tests on 14 insulators without moments, half of 62 measured slopes, all under 10 cm⁻¹ per GPa, were met within 0.4, and nine in ten within 1.1."}, "notes": ["A Grüneisen parameter is −d ln ν/d ln V, and a slope is that times the frequency over the bulk modulus, both at zero pressure and 0 K.", "Under 50 cm⁻¹ neither a Grüneisen parameter nor a slope counts as a value, since a small error in the forces can change them much.", "In our tests, two codes' Grüneisen parameters differed by up to 0.15 for lines above 170 cm⁻¹, and mostly by up to 0.4 for those from 90 to 150, and none under 90 was compared. For a line near 90 cm⁻¹ that pressure softens fast, they were −5.9 and −4.4.", "Polar modes are taken at their transverse frequencies.", "The values leave out spin–orbit coupling.", "The remaining notes are on the crystal's structure and ground state.", "With spin–orbit coupling a gap in r²SCAN+rVV10 is usually too narrow, so it needn't be nearer the real one than the gap without."], "caution": "The crystal's structure or ground state is in some doubt; see the notes after the results.", "values": {"highest_mode_slope_cm-1_per_GPa": 8.0, "highest_mode_gruneisen_parameter": 1.44, "least_gruneisen_parameter_of_modes_from_50_cm-1": -0.5, "modes": [{"frequency_cm-1": 48, "symmetry": "E", "allowed_in": "Raman and infrared", "gruneisen_parameter": null, "slope_cm-1_per_GPa": null, "kinetic_energy_and_motion": "In 64%, Sb 34%"}, {"frequency_cm-1": 69, "symmetry": "E", "allowed_in": "Raman and infrared", "gruneisen_parameter": -0.5, "slope_cm-1_per_GPa": -0.5, "kinetic_energy_and_motion": "In 84%"}, {"frequency_cm-1": 74, "symmetry": "B1", "allowed_in": "Raman", "gruneisen_parameter": -0.3, "slope_cm-1_per_GPa": -0.4, "kinetic_energy_and_motion": "In 61%, Sb 36%"}, {"frequency_cm-1": 77, "symmetry": "B2", "allowed_in": "Raman and infrared", "gruneisen_parameter": -0.3, "slope_cm-1_per_GPa": -0.4, "kinetic_energy_and_motion": "In 74%, Sb 18%"}, {"frequency_cm-1": 144, "symmetry": "A1", "allowed_in": "Raman", "gruneisen_parameter": 1.2, "slope_cm-1_per_GPa": 3.0, "kinetic_energy_and_motion": "In 100%"}, {"frequency_cm-1": 144, "symmetry": "A2", "allowed_in": "neither Raman nor infrared", "gruneisen_parameter": 1.1, "slope_cm-1_per_GPa": 2.8, "kinetic_energy_and_motion": "In 100%"}, {"frequency_cm-1": 165, "symmetry": "E", "allowed_in": "Raman and infrared", "gruneisen_parameter": 1.4, "slope_cm-1_per_GPa": 4.2, "kinetic_energy_and_motion": "Sb 67%, In 29%"}, {"frequency_cm-1": 166, "symmetry": "A2", "allowed_in": "neither Raman nor infrared", "gruneisen_parameter": 1.2, "slope_cm-1_per_GPa": 3.5, "kinetic_energy_and_motion": "In 100%"}, {"frequency_cm-1": 169, "symmetry": "B1", "allowed_in": "Raman", "gruneisen_parameter": 1.4, "slope_cm-1_per_GPa": 4.1, "kinetic_energy_and_motion": "Sb 64%, In 34%"}, {"frequency_cm-1": 177, "symmetry": "B2", "allowed_in": "Raman and infrared", "gruneisen_parameter": 1.31, "slope_cm-1_per_GPa": 4.1, "kinetic_energy_and_motion": "Sb 50%, In 50%"}, {"frequency_cm-1": 181, "symmetry": "E", "allowed_in": "Raman and infrared", "gruneisen_parameter": 1.45, "slope_cm-1_per_GPa": 4.6, "kinetic_energy_and_motion": "Sb 60%, In 40%"}, {"frequency_cm-1": 288, "symmetry": "E", "allowed_in": "Raman and infrared", "gruneisen_parameter": 1.4, "slope_cm-1_per_GPa": 7.0, "kinetic_energy_and_motion": "P 90%; stretches In–P"}, {"frequency_cm-1": 307, "symmetry": "B2", "allowed_in": "Raman and infrared", "gruneisen_parameter": 1.58, "slope_cm-1_per_GPa": 8.5, "kinetic_energy_and_motion": "P 83%, In 16%; stretches In–P"}, {"frequency_cm-1": 312, "symmetry": "B1", "allowed_in": "Raman", "gruneisen_parameter": 1.5, "slope_cm-1_per_GPa": 8.2, "kinetic_energy_and_motion": "P 95%; stretches In–P"}, {"frequency_cm-1": 315, "symmetry": "E", "allowed_in": "Raman and infrared", "gruneisen_parameter": 1.44, "slope_cm-1_per_GPa": 8.0, "kinetic_energy_and_motion": "P 86%; stretches In–P"}], "bulk_modulus_GPa": 57, "percent_change_of_axes_for_1_percent_of_volume": {"a": 0.33, "c": 0.33}}, "structure": {"cell": {"a": 6.208, "c": 12.323}, "sites": [["In", "8d", 0.2835, 0.25, 0.125], ["Sb", "4a", 0, 0, 0], ["P", "4b", 0, 0, 0.5]], "relaxed_in": "r²SCAN+rVV10", "starting_structure": "a calculated one from the Alexandria database"}, "ground_state": {"method": "r²SCAN+rVV10", "program": "dft", "energy_above_hull_meV_per_atom": 22, "magnetic_order": "none"}, "notes_on_the_results": {"notes": ["A separate calculation of its harmonic spectrum, by frozen waves, found no imaginary mode at its own wavevectors.", "The remaining notes are on the crystal's structure and ground state.", "In r²SCAN+rVV10, a gap as narrow as this crystal's is often half the real one, or less."]}, "run_times": {"this_property": ["r²SCAN+rVV10 relaxation in a fixed cell, 5 runs (8 atoms, 144 k-points): from 4 s (1 step) to 6 s (3 steps) on 16 vCPUs (AMD EPYC), summing to 24 s.", "r²SCAN+rVV10 finite-difference Γ-point phonons with their ground state, 4 runs (8 atoms): from 50 s (144 k-points) to 3.4 min (800 k-points) on 16 vCPUs (AMD EPYC), summing to 10 min.", "Together these used 2.9 vCPU-hours."]}}